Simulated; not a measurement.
{"formula": "Ca3MoO6", "space_group": "R-3", "property": "pair of antisites", "of": {"defect": "Ca and Mo on each other's sites", "charge": 0}, "method": {"name": "r²SCAN supercell, relaxed in a fixed cell", "program": "dft", "known_error": "It wasn't checked against measurement; in our tests larger cells changed it by up to 0.52 eV, and may change it by more where the two atoms aren't neighbours or leave their sites."}, "notes": ["Two nearby atoms of unlike elements, from among Ca and Mo, were exchanged in a supercell of 80 atoms that repeats every 10.9 Å, and all atoms were relaxed in the fixed cell.", "Only the neutral defect was calculated, though in a crystal with a gap a charged one may cost less.", "An element's sites are numbered in the order in which the structure lists them.", "The remaining notes are on the crystal's structure and ground state.", "The gap in r²SCAN is typically 20 to 30% too narrow, by our tests."], "values": {"energy_to_exchange_two_nearby_atoms_eV": 3.6}, "structure": {"cell": {"a": 9.346, "c": 10.939}, "sites": [["Ca", "18f", 0.0422, 0.2699, 0.2047], ["Mo", "3a", 0, 0, 0], ["Mo", "3b", 0, 0, 0.5], ["O", "18f", 0.0264, 0.1776, 0.8962], ["O", "18f", 0.027, 0.1851, 0.4037]], "relaxed_in": "r²SCAN", "starting_structure": "a calculated one from the Alexandria database"}, "ground_state": {"method": "r²SCAN", "program": "dft", "energy_above_hull_meV_per_atom": 0, "magnetic_order": "none"}, "notes_on_the_results": {"notes": ["The cheapest pair is Ca–Mo2 (3.35 Å), whose exchange takes 3.60 eV.", "The mean distance to the atoms that were nearest to each site goes from 2.35 to 1.95 Å with Mo on Ca's site (6 O, which end at 1.86 to 2.17 Å) and from 1.93 to 2.32 Å with Ca on Mo2's site (6 O, which end at 2.25 to 2.54 Å). The distances that shorten by 0.4 Å or more, to under 3.6 Å, are 2 Mo–O from 2.39 to 1.87 Å, 1 Mo–O from 2.31 to 1.90 Å, 1 O–O from 3.10 to 2.51 Å, 2 O–O from 3.21 to 2.55 Å, 1 O–O from 3.31 to 2.64 Å, 1 O–O from 3.10 to 2.67 Å and 6 more, which may include new bonds. In all, 2 O move by 0.6 to 0.8 Å.", "The crystal's gap in r²SCAN is 2.99 eV, and the swap leaves 18.0 electrons in it, about 0.7 eV above the valence band (from 0.3 to 1.1 eV in this cell). Further filled levels lie up to about 0.2 eV above the valence band.", "A learned potential (PET-OMat) gave DFT its first guesses, and found no other low minimum by pushing the atoms around this pair, leaving aside any in which it goes back. Also relaxed: Ca–Mo1 (3.25 Å), at the same energy."]}, "run_times": {"this_property": ["The learned potential PET-OMat, relaxations of a supercell with an antisite pair (80 atoms, 2 defect positions): 66 s on 16 vCPUs (AMD EPYC).", "r²SCAN relaxation in a fixed cell, 3 runs (80 atoms, 4 k-points): from 23 s (6 steps) to 40 s (7 steps) on 16 vCPUs (AMD EPYC), summing to 1.7 min.", "r²SCAN single point, 6 runs (80 atoms): from 29 s (4 k-points, spin-polarised) to 85 s (3×3×3 k-mesh) on 16 vCPUs (AMD EPYC), summing to 4.9 min.", "r²SCAN single point, 2 runs (20 atoms): 8 s (16 k-points) and 13 s (108 k-points) on 4 vCPUs (AMD EPYC).", "Together these used 2.1 vCPU-hours.", "Its runs, timed or not, include those on the perfect crystal."]}}